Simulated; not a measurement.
{"material": "amorphous SiO₂/largely crystalline HfO₂ with an oxide layer of 75% B and 25% Tm", "family": "dipole layers between amorphous silica and largely crystalline hafnia", "design": {"dopant": "Tm", "codopant": "B", "share": 75}, "added_cations_1e14_per_cm2": {"B": 5.44, "Tm": 1.81}, "method": "Learned potentials made this structure. NEP89 quenched the two films, and PET-MAD relaxed them, and then, with every mass set to 25 u, melted the middle of the stack at 5000 K, held it at 3200 K for 4.5 ps, cooled it to 1400 K in 9 ps and then to 100 K, and relaxed it. r²SCAN in our DFT code at 500 eV (PAW, Γ point, dipole correction) then relaxed it for up to 12 steps, towards 0.12 eV/Å. Atoms tagged 0 stayed where the potentials put them, and those tagged 2 moved as one body. The undoped stacks' and crystalline oxides' values were calculated beforehand in our DFT code, with the same PAW files. A threshold shift is the vacuum step of a blank, which is the same stack with a layer of HfO₂, less this stack's. The learned potential is poor for open 4f shells, so it melted Lu in place of Tm, and only the DFT relaxation tells the two apart. There Tm is trivalent, with its 4f electrons held in the core, so their levels are left out of the gap.", "check_against_measurements": "This method missed its check: for six elements, differences between mean shifts were 0.32 V off, where 0.25 was allowed and predicting no change gives 0.44. That supports a large change's direction, and not its size. The other quantities are unchecked. No measured shift was compared for B. No measured shift was compared for Tm.", "limits": "There is no silicon channel, gate metal or fixed charge, and the layer was put at the interface by hand. The potentials have no explicit long-range electrostatics. PET-MAD's energies favour large dipoles more than r²SCAN's do, so it probably exaggerates differences between layers. The slab's free faces can set its gap. The melt's height is fixed by an assumed volume for each oxide, which the added thickness mostly repeats.", "note": "This is one small glass. Its step scatters from glass to glass by 0.6 to 1.2 V, depending on the layer, so only the mean of many is a prediction. A state's shares are as our DFT code divides it among the atoms, and another division would give other shares.", "caution": "Some of these results are doubtful; see the notes after them.", "zero_of_the_shifts": "The blank only adds HfO₂ to HfO₂, which should shift nothing, yet its vacuum step lies 0.26 ± 0.05 V from that of the stack with no layer, for an unknown cause. So the zero of these shifts is unsure by about that much, and those from the blank were mostly more negative than the measured ones. This layer's mean shift is negative from the blank and positive from the stack with no layer, so the calculation doesn't show which way it moves a threshold.", "threshold_shift_of_all_cells_V": {"mean": -0.228, "standard_error": 0.086, "cells": 127, "mean_from_the_stack_with_no_layer": 0.036}, "r2SCAN": {"vacuum_step_hafnia_less_silica_eV": -1.352, "slab_gap_eV": 4.165, "highest_filled_state_shares": {"O": 0.95, "Si": 0.01, "Hf": 0.02, "B": 0.0, "Tm": 0.01}, "lowest_empty_state_shares": {"O": 0.4, "Si": 0.0, "Hf": 0.6, "B": 0.0, "Tm": 0.0}, "threshold_shift_V": -0.197, "largest_force_left_eV_per_angstrom": 0.538, "dopants": {"B": {"effective_coordination_number": 3.07, "oxygen_bond_angstrom": 1.389, "share_of_its_oxygens_on_Si": 0.06, "share_of_its_oxygens_on_Hf": 0.75}, "Tm": {"effective_coordination_number": 5.53, "oxygen_bond_angstrom": 2.229, "share_of_its_oxygens_on_Si": 0.38, "share_of_its_oxygens_on_Hf": 0.54}}, "Si_O_Si_bridges": 44, "oxygens_on_one_Si": 8, "O_O_bonds": 0}, "structure_from_the_learned_potentials": {"cell_angstrom": [10.5, 10.5, 29.0], "elements": "O O Si O O O O O O O Si O O O Si Si O O Si Si O O Si Si O O Si O Si Si O Si Si Si Si Si O Si Si O Si O Si O O O O O Si O O O O O O Si O O O O O O O Si O O Si O O O O O Hf O O Hf O O O O O Hf Hf Hf O Hf O O O O Hf O O O Hf O O Hf Hf O O O O O O O Hf O O O Hf Hf Hf O O O O O O O O Hf O O O Hf Hf Hf O Hf O Hf O O Hf O O O O Hf Hf Hf O O B O O O O B B O O O O O O O Tm B Tm O B B", "tags": "01011101001011010000100101111100011100000000010100001111011111011111100021121221221111222221221111221121121221112112212122112112122221121122122111111111111111111111", "positions_angstrom": [[8.918, 8.432, 8.488], [3.041, 10.251, 12.448], [9.775, 1.052, 7.255], [7.965, 10.33, 10.223], [2.718, 6.491, 11.706], [5.504, 0.57, 11.181], [4.837, 8.443, 8.086], [9.514, 8.377, 11.082], [6.283, 1.078, 8.702], [0.777, 1.049, 6.667], [6.492, 8.039, 12.022], [5.702, 6.305, 5.658], [0.751, 0.099, 11.023], [4.799, 6.499, 10.07], [7.134, 6.383, 6.53], [1.244, 10.453, 12.592], [3.78, 4.45, 5.403], [2.109, 9.531, 5.542], [1.842, 8.138, 6.384], [5.511, 2.351, 8.057], [10.018, 8.449, 15.216], [2.535, 3.349, 7.357], [4.111, 5.93, 6.054], [7.801, 3.866, 10.443], [6.579, 3.515, 7.834], [1.178, 8.766, 12.781], [0.495, 1.34, 10.05], [4.608, 4.526, 12.258], [9.792, 5.158, 12.394], [8.414, 8.774, 10.001], [4.159, 5.885, 7.678], [8.142, 3.76, 7.556], [2.794, 3.078, 8.926], [0.824, 2.878, 12.467], [3.457, 4.3, 13.341], [1.946, 5.283, 11.067], [8.94, 2.442, 6.955], [2.239, 0.499, 6.241], [9.228, 8.556, 6.898], [8.087, 7.658, 6.128], [5.133, 6.892, 8.521], [8.111, 5.044, 6.531], [3.501, 2.99, 6.092], [4.367, 2.756, 9.125], [4.866, 2.257, 6.582], [0.347, 5.413, 11.163], [2.849, 6.98, 5.735], [6.363, 4.578, 10.369], [3.508, 9.333, 8.416], [3.264, 0.193, 7.522], [6.653, 6.576, 8.072], [2.259, 8.384, 7.953], [6.999, 8.053, 10.464], [2.176, 3.952, 12.267], [3.522, 3.166, 14.46], [4.266, 10.04, 11.402], [0.204, 7.961, 6.44], [2.416, 4.452, 9.757], [7.497, 2.3, 10.725], [6.136, 6.489, 12.348], [4.962, 8.725, 12.146], [1.515, 1.581, 13.042], [8.663, 4.085, 9.067], [6.806, 0.926, 10.239], [3.586, 9.708, 9.973], [8.468, 4.576, 11.713], [5.43, 5.537, 11.24], [1.902, 1.842, 9.424], [10.393, 3.895, 13.308], [9.102, 10.183, 6.646], [2.8, 1.732, 5.31], [9.939, 0.973, 8.875], [10.367, 7.976, 23.264], [5.141, 5.05, 20.065], [8.527, 2.522, 20.155], [6.867, 2.728, 23.266], [1.758, 2.554, 19.716], [1.62, 4.021, 23.638], [3.367, 1.253, 21.876], [0.148, 9.7, 17.422], [10.365, 9.227, 21.68], [3.367, 2.726, 23.264], [2.493, 2.899, 16.162], [10.249, 0.16, 15.767], [1.06, 1.66, 15.901], [5.082, 6.173, 18.41], [8.617, 1.582, 23.69], [3.367, 6.504, 21.878], [6.868, 6.503, 21.878], [8.616, 9.271, 23.638], [8.617, 5.39, 22.165], [5.2, 7.758, 19.71], [10.368, 6.505, 21.874], [1.616, 1.58, 23.688], [9.58, 8.444, 13.077], [6.705, 7.422, 17.579], [8.447, 0.034, 19.945], [10.464, 3.297, 19.683], [3.367, 7.977, 23.265], [5.117, 1.58, 23.69], [1.759, 10.261, 19.999], [6.78, 4.923, 18.02], [10.366, 1.254, 21.877], [5.2, 8.576, 16.147], [1.325, 7.872, 19.32], [5.118, 6.83, 23.69], [5.103, 0.976, 18.151], [6.866, 9.226, 21.681], [10.366, 3.978, 21.684], [8.738, 8.053, 19.339], [6.924, 8.889, 19.633], [3.252, 8.897, 19.45], [6.868, 7.976, 23.265], [8.485, 0.931, 16.149], [7.55, 1.675, 18.279], [5.113, 4.021, 23.638], [8.614, 4.023, 23.64], [5.076, 10.332, 19.931], [6.867, 1.254, 21.878], [5.217, 2.521, 19.529], [8.619, 6.83, 23.69], [5.117, 0.14, 22.165], [6.144, 1.504, 16.491], [3.36, 7.283, 18.038], [3.367, 3.977, 21.68], [10.462, 9.536, 19.332], [6.923, 3.708, 19.623], [1.616, 0.141, 22.163], [3.455, 4.811, 18.008], [5.117, 5.391, 22.166], [5.116, 9.271, 23.638], [8.616, 0.142, 22.165], [6.867, 3.976, 21.682], [1.812, 5.17, 20.046], [1.629, 6.1, 18.288], [1.615, 9.271, 23.636], [10.425, 4.707, 18.284], [8.457, 5.137, 20.066], [3.367, 9.225, 21.681], [10.367, 2.727, 23.266], [3.407, 3.555, 19.594], [1.616, 5.391, 22.166], [1.616, 6.83, 23.69], [10.008, 1.391, 18.834], [2.021, 5.781, 15.155], [3.092, 9.115, 15.291], [7.553, 8.669, 13.032], [6.507, 9.73, 17.797], [0.084, 2.584, 11.05], [0.253, 7.475, 15.82], [3.931, 9.198, 16.305], [3.527, 2.158, 17.644], [0.026, 6.902, 17.018], [1.748, 4.839, 16.067], [9.605, 6.446, 13.296], [1.386, 6.991, 15.062], [3.054, 5.684, 14.192], [3.754, 9.869, 17.575], [8.696, 6.185, 18.242], [8.665, 1.363, 19.274], [2.974, 7.987, 13.393], [10.3, 10.456, 13.633], [6.169, 8.598, 17.092], [7.431, 1.361, 16.879]]}, "structure_after_r2SCAN": {"cell_angstrom": [10.5, 10.5, 29.0], "elements": "O O Si O O O O O O O Si O O O Si Si O O Si Si O O Si Si O O Si O Si Si O Si Si Si Si Si O Si Si O Si O Si O O O O O Si O O O O O O Si O O O O O O O Si O O Si O O O O O Hf O O Hf O O O O O Hf Hf Hf O Hf O O O O Hf O O O Hf O O Hf Hf O O O O O O O Hf O O O Hf Hf Hf O O O O O O O O Hf O O O Hf Hf Hf O Hf O Hf O O Hf O O O O Hf Hf Hf O O B O O O O B B O O O O O O O Tm B Tm O B B", "tags": "01011101001011010000100101111100011100000000010100001111011111011111100021121221221111222221221111221121121221112112212122112112122221121122122111111111111111111111", "positions_angstrom": [[8.918, 8.432, 8.488], [3.068, 10.22, 12.436], [9.775, 1.052, 7.255], [7.946, 10.303, 10.23], [2.703, 6.405, 11.573], [5.503, 0.588, 11.182], [4.837, 8.443, 8.086], [9.537, 8.363, 11.078], [6.283, 1.078, 8.702], [0.777, 1.049, 6.667], [6.514, 7.987, 12.026], [5.702, 6.305, 5.658], [0.766, 0.07, 11.015], [4.787, 6.526, 10.056], [7.134, 6.383, 6.53], [1.3, 10.369, 12.573], [3.78, 4.45, 5.403], [2.109, 9.531, 5.542], [1.842, 8.138, 6.384], [5.511, 2.351, 8.057], [10.149, 8.138, 15.149], [2.535, 3.349, 7.357], [4.111, 5.93, 6.054], [7.812, 3.853, 10.432], [6.579, 3.515, 7.834], [1.224, 8.661, 12.642], [0.504, 1.314, 10.049], [4.643, 4.378, 11.982], [9.778, 5.088, 12.394], [8.427, 8.754, 10.01], [4.159, 5.885, 7.678], [8.142, 3.76, 7.556], [2.794, 3.078, 8.926], [0.816, 2.816, 12.451], [3.585, 4.116, 13.131], [1.893, 5.202, 11.014], [8.94, 2.442, 6.955], [2.239, 0.499, 6.241], [9.228, 8.556, 6.898], [8.087, 7.658, 6.128], [5.133, 6.892, 8.521], [8.111, 5.044, 6.531], [3.501, 2.99, 6.092], [4.367, 2.756, 9.125], [4.866, 2.257, 6.582], [0.306, 5.336, 11.144], [2.849, 6.98, 5.735], [6.446, 4.667, 10.251], [3.508, 9.333, 8.416], [3.264, 0.193, 7.522], [6.653, 6.576, 8.072], [2.259, 8.384, 7.953], [7.035, 7.992, 10.475], [2.178, 3.873, 12.192], [3.808, 2.929, 14.162], [4.291, 10.039, 11.39], [0.204, 7.961, 6.44], [2.365, 4.447, 9.685], [7.47, 2.301, 10.717], [6.059, 6.449, 12.343], [5.0, 8.714, 12.091], [1.529, 1.534, 13.008], [8.663, 4.085, 9.067], [6.805, 0.918, 10.236], [3.591, 9.705, 9.971], [8.443, 4.5, 11.751], [5.457, 5.524, 11.148], [1.912, 1.838, 9.437], [10.412, 3.845, 13.304], [9.102, 10.183, 6.646], [2.8, 1.732, 5.31], [9.939, 0.973, 8.875], [10.651, 7.066, 22.784], [5.364, 4.177, 19.568], [8.807, 1.618, 19.707], [7.15, 1.819, 22.787], [1.903, 1.673, 19.237], [1.903, 3.112, 23.159], [3.65, 0.343, 21.397], [0.597, 9.117, 17.259], [10.649, 8.318, 21.201], [3.651, 1.817, 22.785], [2.88, 2.513, 15.894], [10.529, -0.097, 15.9], [1.328, 1.426, 15.802], [5.322, 5.306, 17.923], [8.901, 0.673, 23.211], [3.65, 5.594, 21.399], [7.152, 5.593, 21.399], [8.899, 8.362, 23.159], [8.901, 4.481, 21.686], [5.509, 6.862, 19.237], [10.652, 5.596, 21.395], [1.9, 0.671, 23.209], [9.626, 8.394, 13.08], [6.875, 6.555, 17.004], [8.85, -0.798, 19.355], [10.652, 2.544, 19.136], [3.651, 7.067, 22.786], [5.4, 0.671, 23.21], [2.009, 9.322, 19.593], [7.002, 4.032, 17.561], [10.65, 0.345, 21.398], [5.29, 7.806, 15.716], [1.625, 6.911, 19.03], [5.401, 5.921, 23.211], [5.336, 0.166, 17.768], [7.15, 8.317, 21.202], [10.65, 3.068, 21.204], [8.921, 7.11, 18.938], [7.149, 8.057, 19.141], [3.519, 8.006, 19.059], [7.152, 7.066, 22.786], [8.596, 0.308, 15.716], [7.614, 0.852, 17.876], [5.396, 3.112, 23.159], [8.897, 3.113, 23.161], [5.413, 9.442, 19.524], [7.151, 0.344, 21.399], [5.424, 1.642, 19.196], [8.903, 5.921, 23.211], [5.4, -0.769, 21.686], [6.231, 0.736, 16.051], [3.597, 6.413, 17.628], [3.65, 3.067, 21.201], [10.739, 8.377, 18.986], [7.156, 2.791, 19.157], [1.899, -0.768, 21.684], [3.618, 3.889, 17.489], [5.4, 4.482, 21.686], [5.4, 8.361, 23.159], [8.899, -0.768, 21.686], [7.15, 3.066, 21.203], [2.044, 4.237, 19.553], [1.821, 5.272, 17.837], [1.899, 8.362, 23.157], [10.66, 3.967, 17.731], [8.769, 4.188, 19.548], [3.651, 8.316, 21.202], [10.651, 1.817, 22.787], [3.583, 2.632, 19.15], [1.9, 4.482, 21.686], [1.899, 5.921, 23.211], [10.039, 0.895, 17.934], [2.221, 5.54, 14.897], [3.255, 8.848, 15.044], [7.583, 8.579, 13.048], [6.737, 8.874, 17.295], [0.052, 2.542, 11.046], [0.395, 7.128, 15.639], [4.132, 8.572, 15.983], [3.796, 1.362, 17.243], [0.171, 6.392, 16.772], [1.968, 4.497, 15.704], [9.591, 6.384, 13.268], [1.55, 6.731, 14.864], [3.28, 5.503, 13.987], [4.018, 9.057, 17.323], [8.877, 5.314, 17.718], [8.88, 0.567, 18.707], [3.031, 7.84, 13.16], [10.484, 10.31, 13.712], [6.336, 7.763, 16.587], [7.521, 0.631, 16.421]]}, "notes_on_the_results": {"known_limit": "Where our DFT code holds a lanthanide's 4f shell in the core, it uses pslibrary's PAW files with an added f projector. That projector was set by agreement with VASP, so a repeat in VASP isn't wholly independent. "}, "run_times": ["melt and quench of 2 cells with the learned potential PET-MAD, 64 runs (164 atoms): 2,099 to 4,952 s each on 4 vCPUs (AMD EPYC, Intel Xeon).", "r²SCAN relaxation in our DFT code, 128 runs (164 atoms): 104 to 811 s each on 16 vCPUs (AMD EPYC, Intel Xeon).", "HSE06 single point in our DFT code, 4 runs (164 atoms): 453 to 1,046 s each on 16 vCPUs (AMD EPYC, Intel Xeon)."]}